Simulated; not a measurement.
{"formula": "KCeP2S6", "space_group": "P2_1/c", "property": "electric field gradients and quadrupole couplings", "method": {"name": "r²SCAN", "program": "dft", "known_error": "In our tests on 74 crystals, none a known magnet or with a U, 83 quadrupole couplings lay typically 10% from the measured ones, but small ones can be far off, and in four salts with nearly degenerate d orbitals Fe's Mössbauer splittings were mostly 1.6 to 3 times too large."}, "notes": ["The gradients are for atoms at rest. Vzz is the tensor's principal value of largest size. A coupling is the size of eQVzz/h, for the isotope's tabulated quadrupole moment Q (Stone, IAEA, INDC(NDS)-0833, 2021). A site's number counts its element's sites in the structure's order.", "Spin–orbit coupling is left out, which can move the gradients at and beside Ce. In our tests it moved some heavy elements' by next to nothing, and Bi's in Bi₂Se₃ by over half.", "The gradients are those of the magnetic state, whose order, uneven filling of the orbitals or slight distortion can give a site a gradient or an asymmetry that the structure's symmetry forbids. Where it makes a site's atoms differ, the largest is given. An NQR line leaves out the hyperfine field of that order, which would split it.", "The remaining notes are on the crystal's structure and ground state.", "r²SCAN leaves the 4f electron of trivalent Ce at the Fermi level, which can make an insulator a metal. A partly filled 4f shell has several states in r²SCAN, and a calculation can end in one that is up to 0.1 eV per atom above the lowest.", "r²SCAN can choose the wrong magnetic order, or give one to a crystal that really has none."], "caution": "Some of these results are doubtful; see the notes after them.", "structure": {"cell": {"a": 12.091, "b": 7.566, "c": 11.389, "beta": 109.59}, "sites": [["K", "4e", 0.1283, 0.0943, 0.3732], ["Ce", "4e", 0.3511, 0.6074, 0.5967], ["P", "4e", 0.2107, 0.6184, 0.267], ["P", "4e", 0.33, 0.1001, 0.7554], ["S", "4e", 0.1151, 0.5236, 0.3658], ["S", "4e", 0.1317, 0.7029, 0.0908], ["S", "4e", 0.228, 0.2132, 0.1446], ["S", "4e", 0.3236, 0.6918, 0.8622], ["S", "4e", 0.4107, 0.1833, 0.9332], ["S", "4e", 0.447, 0.5199, 0.1868]], "relaxed_in": "r²SCAN", "starting_structure": "a calculated one from the Open Quantum Materials Database"}, "values": {"sites": {"K": {"Vzz_1e21_V_per_m2": 0.74, "asymmetry": 0.31, "Vzz_axis": "at 77° to its shortest bond (to S)", "isotope": "39K", "quadrupole_coupling_size_MHz": 1.08, "highest_NQR_line_MHz": 0.547}, "Ce": {"Vzz_1e21_V_per_m2": null}, "P1": {"Vzz_1e21_V_per_m2": 0.86, "asymmetry": 0.91}, "P2": {"Vzz_1e21_V_per_m2": -1.46, "asymmetry": 0.24}, "S1": {"Vzz_1e21_V_per_m2": 17.1, "asymmetry": 0.26, "isotope": "33S", "quadrupole_coupling_size_MHz": 28.7, "highest_NQR_line_MHz": 14.5}, "S2": {"Vzz_1e21_V_per_m2": 17.5, "asymmetry": 0.21, "isotope": "33S", "quadrupole_coupling_size_MHz": 29.4, "highest_NQR_line_MHz": 14.8}, "S3": {"Vzz_1e21_V_per_m2": 18.6, "asymmetry": 0.24, "isotope": "33S", "quadrupole_coupling_size_MHz": 31.2, "highest_NQR_line_MHz": 15.8}, "S4": {"Vzz_1e21_V_per_m2": 16.3, "asymmetry": 0.3, "isotope": "33S", "quadrupole_coupling_size_MHz": 27.4, "highest_NQR_line_MHz": 13.9}, "S5": {"Vzz_1e21_V_per_m2": 17.3, "asymmetry": 0.31, "isotope": "33S", "quadrupole_coupling_size_MHz": 29.1, "highest_NQR_line_MHz": 14.8}, "S6": {"Vzz_1e21_V_per_m2": 17.5, "asymmetry": 0.34, "isotope": "33S", "quadrupole_coupling_size_MHz": 29.3, "highest_NQR_line_MHz": 14.9}}}, "ground_state": {"method": "r²SCAN", "program": "dft", "energy_above_hull_meV_per_atom": 0, "magnetic_order": "ferromagnetic", "kind_of_order_is_decided_in_this_method": false}, "notes_on_the_results": {"notes": ["In 10²¹ V/m², Vzz comes out as +4.09 (asymmetry 0.10) at Ce. That isn't given as a value, since the f shell may be partly filled, and this calculation can't be relied on for which of its orbitals are filled.", "Where the asymmetry is near 1, Vzz's sign and axis say little.", "The remaining notes are on the crystal's structure and ground state.", "The magnetic order is undecided, since the lowest states are too close to rank with confidence.", "Beside the open 4f shell of trivalent Ce, the gap in r²SCAN usually opens at the 4f levels, and one of this size was typically a third of HSE06's in our tests."]}, "run_times": {"this_property": ["r²SCAN single point with electric field gradients (40 atoms, 48 k-points, spin-polarised): 14 min on 16 vCPUs (Intel Xeon)."]}}